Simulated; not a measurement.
{"formula": "La2Pd4InP3", "space_group": "P-4m2", "property": "orbital make-up of the electronic states", "method": {"name": "r²SCAN, with Löwdin's projections of the states", "program": "our DFT code", "known_error": "In our tests on 61 crystals, our DFT code and VASP agreed within 0.05 eV on a centre and 1 point on a share nine times in ten, but another choice of orbitals often changes a share by 10 to 60% of itself, and typically moves a centre by 0.1 eV, or by 0.3 for an early metal's d and 0.7 for a metal's p."}, "notes": ["Our DFT code projects the states on free atoms' orbitals, made orthogonal by Löwdin's method, and our own script averages over energy, so counts and shares are approximate.", "A shell's centre is the mean energy of the middle 80% of its filled states, over all its element's atoms, and its marks are the means around their 10% and 90% points. Its count includes its share of the bonds, so a formally empty shell has one too.", "Energies are from the Fermi level, and states are counted down to −12 eV, or −17 for La 5d, In 5s, In 5p and P 3p. A shell may have gaps between its marks, so its centre is a mean and needn't be a level. Weight in a distant band can pull a mark far out, and the centre too.", "Densities of states are of both spins, and are converged to about 5%, except beside narrow peaks and in dips. Those at the Fermi level are averaged over about 0.1 eV, so beside a steep edge they take in its tail.", "The rest of the states lies in shells that aren't named, such as most elements' outer s, or in no orbital, as between the atoms. Most metals' empty p shells aren't projected on, so their neighbours' counts and shares take in part of that weight.", "The d shell of La is wide enough to take in part of the neighbours' states, so its weight in the filled states and at the Fermi level can be too high.", "The f shell of La is empty in the free atom, so its count is mixed in from other states, and its weight in the filled states and at the Fermi level depends much on the projection.", "These states are calculated without spin–orbit coupling, which would split In 5p."], "values": {"filled_shells": {"La 5d": {"electrons_per_atom": 2.1, "centre_eV": -2.71, "lower_mark_eV": null, "upper_mark_eV": -0.4}, "La 4f": {"electrons_per_atom": 0.2, "centre_eV": -2.13, "lower_mark_eV": -5.3, "upper_mark_eV": -0.3}, "Pd 4d": {"electrons_per_atom": 9.2, "centre_eV": -3.51, "lower_mark_eV": -5.3, "upper_mark_eV": -1.6}, "In 5s": {"electrons_per_atom": 1.2, "centre_eV": -5.78, "lower_mark_eV": -8.7, "upper_mark_eV": -1.2}, "In 5p": {"electrons_per_atom": 1.9, "centre_eV": null, "lower_mark_eV": null, "upper_mark_eV": -0.5}, "P 3p": {"electrons_per_atom": 3.6, "centre_eV": -3.79, "lower_mark_eV": -5.9, "upper_mark_eV": -0.7}}, "states_at_the_fermi_level_per_eV_per_atom": 0.3, "mean_states_per_eV_per_atom_in_ranges_from_the_fermi_level": {"−1.5 to 0 eV": 0.57, "−0.3 to 0 eV": 0.45, "0 to 0.3 eV": 0.39, "0 to 1.5 eV": 0.28}, "shares_at_the_fermi_level_percent": {"Pd 4d": 30, "P 3p": 28, "La 5d": 18, "In 5p": 9, "La 4f": 4, "In 5s": 2, "the rest": 8}, "states_at_the_fermi_level_per_eV_per_atom_of_its_element": {"La 5d": 0.27, "La 4f": 0.062, "Pd 4d": 0.23, "In 5s": 0.07, "In 5p": 0.26, "P 3p": 0.28}}, "structure": {"cell": {"a": 4.19, "c": 10.819}, "sites": [["La", "2g", 0, 0.5, 0.2302], ["Pd", "1a", 0, 0, 0], ["Pd", "1b", 0.5, 0.5, 0], ["Pd", "2g", 0, 0.5, 0.6525], ["In", "1c", 0.5, 0.5, 0.5], ["P", "1d", 0, 0, 0.5], ["P", "2g", 0, 0.5, 0.8714]], "relaxed_in": "r²SCAN", "starting_structure": "a calculated one from the Alexandria database"}, "ground_state": {"method": "r²SCAN", "program": "our DFT code", "energy_above_hull_meV_per_atom": 118, "magnetic_order": "none"}, "notes_on_the_results": {"notes": ["Part of In 5p lies far down, among the s bands, which pull its lower mark down to −10.0 eV, and can pull its centre too, which comes out at −3.61 eV, so neither is given as a value.", "Part of La 5d lies far down, among the s bands, which pull its lower mark down to −7.9 eV, so that isn't given as a value.", "Within 1.5 eV of the Fermi level the density of states, per eV and atom and averaged over about 0.1 eV, is highest (0.85) at −0.55 eV. It stays above half of that from −0.88 to −0.12 eV. Within 1.5 eV of the Fermi level it is lowest (0.12) at +1.35 eV."]}, "run_times": {"this_property": ["Our DFT code, r²SCAN single point with density of states (10 atoms, 324 k-points, 1,536-point k-mesh for the density of states): 58 s on 16 vCPUs (Intel Xeon)."]}}